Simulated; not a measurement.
{"material": "amorphous Si₆₁Mg₃₉ oxynitride with 26% N", "family": "silicate glasses and oxynitrides", "design": {"base": "Si", "second": "Mg", "second_percent": 39, "third": null, "third_percent": 0, "fourth": null, "fourth_percent": 0, "nitrogen": 26}, "nominal_atomic_percent": {"Mg": 16.08, "N": 15.28, "O": 43.48, "Si": 25.16}, "method": "One cell of this glass, which learned potentials quenched from the melt and DFT then relaxed. One cell's values scatter about the glass's. Springs kept the hot anions from pairing. So fast a quench leaves more disorder than a real glass has, and the composition may really crystallise or unmix. VASP then calculated the cells in r²SCAN+rVV10 at one k-point, without spin. A cell counts as relaxed if no force is over 0.15 eV/Å. A learned potential proposes how the ions follow a strain or a field, and directions in which it slides are pinned. That can leave one cell's modulus a fifth too high. The moduli are Voigt's averages, an upper bound. Neighbours are counted within 1.32 times the cation's usual distance to its three nearest anions, and their means are over the cations. The mean bond length averages each kind of bond's median. The formation energy is from the elements' crystals and molecules, whose runs had their own cutoff and k-meshes, with no correction. The electrons' responses are plain r²SCAN's. The spectrum is of independent electrons on a finer mesh, with the empty bands raised by HSE06's shift. Tauc's line is fitted where α is 30,000 to 200,000 per cm, and no gap is given where it ends well below the cells' lowest transitions. The index is at 633 nm, from ε∞ in a finite field, with that spectrum's dispersion.", "check_against_measurements": {"summary": "Against measurements on dense films and bulk glasses of oxides and oxynitrides, this method's mean error, and its root-mean-square error in a change, were: density 1% low and 5% (45 cases); Young's modulus 18% low and 21% (29 cases); index 1% high and 3% (34 cases); dielectric constant κ 3% low and 37% (76 cases); Tauc gap 13% low and 23% (31 cases, and 1 with no value). Over amorphous materials of all sorts, they were 1% high and 2% for 50 bond lengths, and 1% high and 13% for 53 coordination numbers. No formation energy or thermal conductivity was compared.", "properties": {"density": {"bar": "met", "least_change_taken_as_resolved": "12%"}, "Young's modulus": {"bar": "missed, with an error in a change of 21% (23% among films), against a bar of 11% and 64% for predicting no change", "least_change_taken_as_resolved": "26%"}, "refractive index": {"bar": "missed, with an error in a change of 4.1% among films, against a bar of 3.5% and 19% for predicting no change", "least_change_taken_as_resolved": "7%"}, "dielectric constant κ": {"bar": "missed, with an error in a change of 37% (45% among films), against a bar of 15% and 90% for predicting no change", "least_change_taken_as_resolved": "45%"}, "Tauc gap": {"bar": "missed, with an error in a change of 23%, against a bar of 9% and 39% for predicting no change", "least_change_taken_as_resolved": "26%"}, "mean bond length": {"bar": "missed, with an error in a change of 2.7% among films, against a bar of 2% and 22% for predicting no change", "least_change_taken_as_resolved": "4%"}, "mean coordination number": {"bar": "missed, with an error in a change of 13% (15% among films), against a bar of 10% and 69% for predicting no change", "least_change_taken_as_resolved": "17%"}}}, "atoms_in_the_cell": {"Mg": 16, "N": 16, "O": 44, "Si": 26}, "density_g_per_cm3": 2.725, "youngs_modulus_gpa": 119.27, "mean_coordination": 4.357, "mean_bond_length_angstrom": 1.843, "formation_energy_ev_per_atom": -2.421, "static_dielectric_constant": 6.785, "refractive_index": 1.677, "tauc_gap_ev": 5.272, "bulk_modulus_gpa": 78.504, "shear_modulus_gpa": 47.831, "electronic_dielectric_constant": 2.762, "hse06_gap_between_levels_at_gamma_ev": 4.261, "failures": [], "structure_from_the_learned_potential": {"cubic_cell_side_angstrom": 10.801, "positions_angstrom": {"Mg": [[5.639, 9.592, 9.12], [0.609, 1.498, 10.17], [8.849, 10.701, 1.718], [4.655, 4.95, 3.093], [2.521, 3.108, 8.694], [1.871, 6.57, 2.374], [6.02, 7.269, 7.569], [9.253, 6.059, 0.085], [0.192, 7.857, 8.538], [2.265, 0.662, 5.761], [1.409, 4.53, 4.485], [7.143, 7.496, 2.312], [7.04, 4.143, 0.919], [9.192, 6.649, 5.318], [2.34, 6.029, 8.142], [2.711, 8.226, 10.219]], "N": [[0.698, 7.795, 3.737], [7.134, 2.601, 10.349], [8.637, 8.051, 3.692], [7.232, 7.6, 5.899], [9.898, 4.948, 4.256], [5.169, 0.914, 8.557], [10.688, 8.201, 6.424], [2.811, 8.518, 5.552], [4.79, 6.139, 5.937], [5.373, 5.142, 10.505], [3.747, 6.89, 3.434], [1.057, 4.585, 2.421], [9.806, 10.781, 10.607], [2.589, 1.121, 9.577], [3.259, 2.499, 2.316], [4.963, 1.221, 0.48]], "O": [[0.964, 8.976, 10.071], [4.828, 8.74, 7.497], [10.108, 6.533, 1.935], [7.235, 3.37, 7.787], [10.157, 9.061, 1.636], [8.612, 9.974, 5.68], [3.327, 4.204, 4.741], [5.347, 7.493, 1.244], [2.967, 1.973, 7.039], [8.181, 2.862, 5.365], [9.624, 0.658, 3.299], [2.907, 10.417, 7.302], [1.931, 6.277, 5.569], [10.008, 4.208, 6.787], [0.212, 0.093, 5.712], [2.971, 6.284, 9.958], [9.114, 4.3, 1.465], [7.457, 6.326, 0.712], [7.324, 5.16, 5.92], [1.077, 2.23, 1.245], [2.719, 3.791, 10.601], [0.004, 2.539, 4.909], [0.602, 3.167, 8.868], [2.703, 7.963, 1.332], [0.385, 5.826, 8.492], [9.079, 1.749, 8.684], [2.329, 7.955, 8.121], [9.603, 10.097, 8.032], [5.513, 1.021, 3.091], [2.549, 0.052, 1.294], [5.725, 3.483, 2.211], [1.514, 0.859, 3.708], [3.351, 4.517, 7.518], [9.561, 7.865, 10.079], [3.342, 5.083, 1.587], [4.034, 9.656, 10.251], [6.23, 7.631, 9.46], [5.44, 3.413, 5.945], [4.524, 9.464, 2.669], [7.09, 9.846, 1.905], [6.371, 6.082, 3.586], [9.105, 4.37, 9.306], [6.409, 9.705, 4.385], [7.262, 10.774, 9.585]], "Si": [[5.916, 10.257, 2.93], [4.054, 8.003, 2.177], [2.075, 1.292, 2.188], [6.06, 1.356, 9.931], [7.705, 8.887, 4.884], [3.55, 0.915, 8.166], [8.861, 0.213, 9.23], [4.15, 4.423, 6.112], [8.108, 3.022, 9.093], [3.742, 5.135, 10.763], [10.492, 4.375, 8.354], [4.928, 2.097, 1.995], [7.011, 3.592, 6.24], [3.536, 0.312, 10.768], [10.163, 4.902, 2.524], [10.743, 1.0, 4.306], [10.101, 7.95, 2.859], [6.396, 6.305, 5.168], [2.214, 3.679, 1.472], [9.626, 3.64, 5.289], [9.988, 9.768, 6.476], [6.041, 6.653, 10.735], [3.484, 6.984, 5.046], [3.276, 8.848, 7.167], [10.347, 9.134, 10.775], [1.169, 7.842, 5.323]]}}, "structure_relaxed_by_dft": {"cubic_cell_side_angstrom": 10.765, "positions_angstrom": {"Mg": [[5.635, 9.561, 9.07], [0.617, 1.489, 10.136], [8.805, 10.683, 1.705], [4.65, 4.941, 3.08], [2.508, 3.101, 8.673], [1.842, 6.547, 2.371], [5.998, 7.221, 7.547], [9.234, 6.051, 0.085], [0.202, 7.852, 8.51], [2.26, 0.708, 5.713], [1.396, 4.489, 4.469], [7.12, 7.502, 2.301], [7.034, 4.142, 0.944], [9.169, 6.624, 5.31], [2.332, 6.029, 8.091], [2.707, 8.198, 10.172]], "N": [[0.704, 7.777, 3.721], [7.128, 2.59, 10.346], [8.613, 8.022, 3.689], [7.227, 7.543, 5.895], [9.854, 4.92, 4.244], [5.171, 0.917, 8.526], [10.644, 8.174, 6.4], [2.809, 8.478, 5.523], [4.779, 6.086, 5.909], [5.369, 5.116, 10.468], [3.733, 6.854, 3.418], [1.051, 4.567, 2.405], [9.78, 0.007, 10.577], [2.589, 1.119, 9.523], [3.24, 2.476, 2.314], [4.945, 1.213, 0.488]], "O": [[0.973, 8.978, 10.035], [4.826, 8.705, 7.454], [10.091, 6.512, 1.927], [7.194, 3.409, 7.794], [10.115, 9.047, 1.633], [8.555, 9.947, 5.677], [3.313, 4.177, 4.717], [5.324, 7.469, 1.238], [2.969, 2.005, 6.994], [8.177, 2.795, 5.395], [9.569, 0.687, 3.281], [2.918, 10.41, 7.232], [1.908, 6.238, 5.556], [9.982, 4.212, 6.774], [0.201, 0.091, 5.694], [2.965, 6.259, 9.908], [9.068, 4.287, 1.46], [7.445, 6.323, 0.712], [7.307, 5.098, 5.866], [1.056, 2.214, 1.239], [2.708, 3.769, 10.565], [0.03, 2.536, 4.903], [0.591, 3.16, 8.854], [2.674, 7.919, 1.311], [0.392, 5.826, 8.476], [9.036, 1.764, 8.63], [2.323, 7.957, 8.09], [9.574, 10.075, 8.013], [5.494, 1.013, 3.111], [2.526, 0.036, 1.272], [5.712, 3.47, 2.215], [1.5, 0.836, 3.692], [3.337, 4.505, 7.505], [9.541, 7.852, 10.043], [3.337, 5.057, 1.582], [4.035, 9.615, 10.205], [6.221, 7.613, 9.426], [5.417, 3.355, 5.936], [4.485, 9.437, 2.645], [7.064, 9.799, 1.91], [6.358, 6.07, 3.56], [9.073, 4.388, 9.29], [6.353, 9.62, 4.376], [7.244, 10.738, 9.567]], "Si": [[5.88, 10.214, 2.931], [4.021, 7.969, 2.163], [2.06, 1.274, 2.17], [6.05, 1.355, 9.912], [7.673, 8.839, 4.881], [3.556, 0.931, 8.115], [8.836, 0.233, 9.201], [4.131, 4.37, 6.097], [8.079, 3.033, 9.082], [3.736, 5.112, 10.721], [10.459, 4.378, 8.34], [4.908, 2.085, 2.005], [6.987, 3.544, 6.232], [3.527, 0.306, 10.719], [10.124, 4.88, 2.518], [10.696, 0.997, 4.292], [10.071, 7.93, 2.852], [6.385, 6.265, 5.148], [2.208, 3.663, 1.471], [9.594, 3.625, 5.287], [9.941, 9.734, 6.456], [6.025, 6.632, 10.7], [3.473, 6.939, 5.03], [3.275, 8.836, 7.121], [10.32, 9.129, 10.741], [1.165, 7.819, 5.305]]}}, "run_times": ["melt and quench on the learned potential PET-MAD-S 1.6 (with VASP's single points, to correct its pressure), 6 runs (97 to 104 atoms): 6,625 to 10,714 s each on 4 vCPUs (AMD EPYC).", "r²SCAN+rVV10 relaxation in VASP, 6 runs (97 to 104 atoms): 228 to 1,828 s each on 16 vCPUs (AMD EPYC).", "r²SCAN response to a field in VASP, 4 runs (97 to 104 atoms): 619 to 1,552 s each on 16 vCPUs (AMD EPYC, Intel Xeon).", "r²SCAN+rVV10 force constants in VASP, 4 runs (97 to 104 atoms): 424 to 794 s each on 16 vCPUs (AMD EPYC).", "r²SCAN+rVV10 elastic constants in VASP, 6 runs (97 to 104 atoms): 650 to 1,126 s each on 16 vCPUs (AMD EPYC).", "HSE06 levels in VASP, 4 runs (97 to 104 atoms): 90 to 148 s each on 16 vCPUs (AMD EPYC).", "r²SCAN optical spectrum in VASP, 4 runs (97 to 104 atoms): 338 to 742 s each on 16 vCPUs (AMD EPYC, Intel Xeon)."]}